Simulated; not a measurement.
{"fragment": "(CH3)3CNH2", "formula": "C4H11N", "face": "Mo(111)", "about": "Part of a network of reactions for the thermal atomic layer deposition of Mo on itself. The slab was cut from the crystal at rev-vdW-DF2's lattice (a = 3.149 Å), and is 9.7 Å thick, with its lowest 50% of atoms held. In rev-vdW-DF2 its surface energy is 8% above that of the lowest face that was tried, (110). In rev-vdW-DF2's tests of this slab with Cl, CO and an adatom, a finer k-mesh than the energies' moved an energy of adsorption by up to 0.03 eV (1.5%), a wider cell (where the site was the same) by 0.010 eV (0.6%), and more held layers by 0.06 eV (3.7%), where the percentages are of those energies' mean size.", "method": "Plane-wave PAW DFT. rev-vdW-DF2 made the structures and vibrations, from starts that learned potentials proposed, and r²SCAN+rVV10, optB88-vdW and RPBE are single points on those structures. optB88-vdW is close kin to rev-vdW-DF2, so their agreement shows little, and RPBE has no dispersion, so it binds large fragments too weakly. A star marks what is adsorbed. Each fragment is alone in its cell on a clean face, where a film that grows is crowded and rough. Energies are electronic, with no zero-point energy unless they say so. The slab is Mo84, with its lowest 42 atoms held, in a cell of 1.20 nm² by 27.5 Å, with a dipole correction. Its k-mesh is 2×2 shifted for structures and 3×3 shifted for energies, which are extrapolated from a Gaussian smearing of 0.2 eV. Each energy had a search for lower electronic states. rev-vdW-DF2's also tested for a magnet, and the other methods have spin only where it found one. Free molecules and solids were relaxed in rev-vdW-DF2 too, in cells and meshes of their own, and each method has one cutoff for them and the slab. Atoms count as bonded within 1.22 times the sum of their covalent radii plus 0.1 Å, and hollows of different stacking aren't told apart. Wavenumbers are with the slab held still, so by the reduced mass the stretch of a bond to one of its atoms is too low, by up to about half where that atom is much the lighter.", "search": "The learned potential PET-MAD relaxed 112 starts, which were made by docking it at random sites. It then tried 96 changes to the lowest. Another learned potential relaxed 144 more starts. DFT relaxed 5 of the proposed structures.", "known_errors": ["Against 9 binding energies of H, O and small molecules on Ru, Rh and Ir, derived from measurements, the mean absolute error was 0.33 eV (29% of the mean size) in rev-vdW-DF2, 0.49 (43%) in r²SCAN+rVV10, 0.33 (29%) in optB88-vdW and 0.29 (25%) in RPBE. In rev-vdW-DF2, all of them were too strong. RPBE's error is mostly that of NH₃ and two alkanes, which it binds too weakly or not at all. In rev-vdW-DF2, 7 differences between them of over 0.2 eV (0.61 on average) were 25% off, and 100% had the right sign. So rev-vdW-DF2 missed our pass mark (0.2 eV and 25%, with differences under 50% off and 85% right in sign). Trends between faces are barely tested. No measured case had a halogen, a precursor or a large ligand, or was on Mo or a compound.", "A random 75 early fragments were searched again, about three times as hard and from another seed. In rev-vdW-DF2 that found a state over 0.1 eV lower (3% of a mean formation energy) in 6 of them, by at most 0.8 eV. The larger ones among them had had about 50 to 65 starts on PET-MAD, where later ones have 112."], "adsorption_energy_eV": {"reaction": "(CH3)3CNH2(g) → (CH3)3CNH2*", "rev-vdW-DF2": -1.38, "r²SCAN+rVV10": -1.53, "optB88-vdW": -1.45, "RPBE": -0.59, "range": "0.94 eV, 76% of their mean size (0.15 eV without RPBE)", "signs": "agree"}, "formation_energy_eV": {"reaction": "4 CH4(g) + NH3(g) → (CH3)3CNH2* + 4 H2(g)", "rev-vdW-DF2": 1.22, "r²SCAN+rVV10": 1.4, "optB88-vdW": 1.15, "RPBE": 2.74, "range": "1.59 eV, 98% of their mean size (0.25 eV without RPBE)", "signs": "agree"}, "desorption": {"about": "Whole, by detailed balance with an ideal gas, assuming that every collision sticks with no barrier, on 15 sites a nm². It may react sooner. The adsorbate's atoms vibrate harmonically on a rigid slab, with imaginary modes and those under 50 cm⁻¹ raised to that, which understates the entropy of what is loosely bound.", "°C": [200, 300, 400], "rev-vdW-DF2_zero_point_change_on_adsorbing_eV": 0.04, "free_energy_of_adsorption_at_10_Pa_eV": {"rev-vdW-DF2": [-0.1, 0.15, 0.4], "r²SCAN+rVV10": [-0.25, 0.0, 0.25], "optB88-vdW": [-0.17, 0.08, 0.33], "RPBE": [0.69, 0.94, 1.19]}, "log10_rate_constant_per_s": {"rev-vdW-DF2": [2.9, 5.2, 6.9], "r²SCAN+rVV10": [1.3, 3.9, 5.8], "optB88-vdW": [2.1, 4.6, 6.4], "RPBE": [11.3, 12.2, 12.8], "range": [10.0, 8.3, 7.0], "range_without_RPBE": [1.6, 1.3, 1.1]}}, "in_rev-vdW-DF2": {"bonded": "N to 1 Mo", "bonds_to_the_slab_Å": {"N14–Mo(s)": [2.3]}, "own_bonds_Å": {"C1–C5": 1.53, "C5–C6": 1.53, "C5–C10": 1.53, "C5–N14": 1.5}, "bader_charge_e": -0.0, "bader_charges_e": {"C1": 0.01, "C5": 0.32, "C6": 0.02, "C10": 0.01, "N14": -1.05}, "work_function_eV": {"clean": 4.27, "with_it": 3.5}, "d_band_centre_of_the_bonded_atoms_when_clean_eV": -0.09, "largest_move_of_a_slab_atom_Å": 0.08, "wavenumbers_cm-1": "35 41 43 72 95 186 223 273 282 321 356 397 424 500 543 729 878 909 914 937 984 986 1056 1090 1190 1235 1291 1354 1357 1383 1423 1424 1425 1444 1455 1457 1552 2916 2920 2937 2982 2984 3001 3007 3009 3016 3270 3333", "structure_Å": "C1 0.00 0.00 3.32; H2 -0.03 0.65 2.43; H3 0.15 0.63 4.21; H4 0.87 -0.67 3.22; C5 -1.30 -0.80 3.45; C6 -1.24 -1.72 4.68; H7 -2.17 -2.32 4.76; H8 -1.14 -1.13 5.60; H9 -0.39 -2.41 4.61; C10 -2.51 0.13 3.52; H11 -3.45 -0.44 3.58; H12 -2.44 0.77 4.41; H13 -2.55 0.78 2.63; N14 -1.45 -1.64 2.21; H15 -0.70 -2.35 2.17; H16 -2.33 -2.18 2.26; Mo(s) -1.40 -0.79 0.08"}, "run_times": ["a search for a fragment's poses with the learned potential PET-MAD (100 atoms): 542 s on 16 vCPUs (Intel Xeon).", "relaxations with a learned potential, and not DFT (100 atoms): 31 s on one shared H100.", "rev-vdW-DF2 relaxation of a slab, 6 runs (84 to 100 atoms): 71 to 1,392 s each on 16 vCPUs (AMD EPYC, Intel Xeon).", "rev-vdW-DF2 single point on a slab, with a search for lower electronic states, 3 runs (84 to 100 atoms): 73 to 699 s each on 16 vCPUs (AMD EPYC, Intel Xeon).", "r²SCAN+rVV10 single point on a slab, with a search for lower electronic states, 2 runs (84 to 100 atoms): 220 to 242 s each on 16 vCPUs (AMD EPYC).", "optB88-vdW single point on a slab, with a search for lower electronic states, 2 runs (84 to 100 atoms): 70 to 92 s each on 16 vCPUs (AMD EPYC).", "RPBE single point on a slab, with a search for lower electronic states, 2 runs (84 to 100 atoms): 80 to 140 s each on 16 vCPUs (AMD EPYC, Intel Xeon).", "rev-vdW-DF2 force constants of an adsorbate by finite differences in the DFT code, 3 runs (100 atoms): 680 to 970 s each on 16 vCPUs (AMD EPYC)."]}